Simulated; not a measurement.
{"formula": "TiSnO3", "space_group": "R-3", "property": "pair of antisites", "of": {"defect": "Sn and Ti on each other's sites", "charge": 0}, "method": {"name": "r²SCAN+rVV10 supercell, relaxed in a fixed cell", "program": "dft", "known_error": "It wasn't checked against measurement; in our tests larger cells changed it by up to 0.52 eV, and may change it by more where the two atoms aren't neighbours or leave their sites."}, "notes": ["Two nearby atoms of unlike elements, from among Sn and Ti, were exchanged in a supercell of 70 atoms that repeats every 10.3 Å, and all atoms were relaxed in the fixed cell.", "Only the neutral defect was calculated, though in a crystal with a gap a charged one may cost less.", "The values leave out spin–orbit coupling.", "The remaining notes are on the crystal's structure and ground state.", "The gap in r²SCAN+rVV10 is typically 20 to 30% too narrow, by our tests."], "values": {"energy_to_exchange_two_nearby_atoms_eV": 3.7}, "structure": {"cell": {"a": 5.061, "c": 20.541}, "sites": [["Ti", "6c", 0, 0, 0.1701], ["Sn", "6c", 0, 0, 0.393], ["O", "18f", 0.0012, 0.3554, 0.5519]], "relaxed_in": "r²SCAN+rVV10", "starting_structure": "a calculated one from the Materials Project"}, "ground_state": {"method": "r²SCAN+rVV10", "program": "dft", "energy_above_hull_meV_per_atom": 27, "magnetic_order": "none"}, "notes_on_the_results": {"notes": ["The cheapest pair is Sn–Ti (3.70 Å), whose exchange takes 3.70 eV.", "The mean distance to the atoms that were nearest to each site goes from 2.12 to 1.85 Å with Ti on Sn's site (3 O) and from 1.95 to 2.04 Å with Sn on Ti's site (6 O). The distances that shorten by 0.4 Å or more, to under 3.6 Å, are 3 O–Ti from 3.73 to 3.21 Å.", "The exchanged atoms' moments: Ti +0.5 μB, against +0.0 on its own site. Each is counted in a sphere whose size follows the atom's shortest bond, so part of a change can come from that. It has a moment of 1.99 μB. The crystal's gap in r²SCAN+rVV10 is 1.23 eV, and the swap leaves 1.0 electrons in levels about 0.2 eV under the conduction band. Further filled levels lie up to about 0.2 eV above the valence band. In so small a cell, the swap's energy can lie 0.5 eV from a lone one's.", "A learned potential (PET-OMat) gave DFT its first guesses, and found no other low minimum by pushing the atoms around this pair, leaving aside any in which it goes back. Also relaxed: Sn–Ti (3.61 Å), 0.01 eV higher."]}, "run_times": {"this_property": ["The learned potential PET-OMat, relaxations of a supercell with an antisite pair (70 atoms, 2 defect positions): 42 s on 16 vCPUs (Intel Xeon).", "r²SCAN+rVV10 relaxation in a fixed cell, 5 runs (70 atoms, 9 k-points): from 47 s (5 steps) to 3.1 min (spin-polarised, 11 steps) on 16 vCPUs (AMD EPYC), summing to 8.1 min.", "r²SCAN+rVV10 single point, 4 runs (70 atoms, spin-polarised): from 54 s (9 k-points) to 98 s (3×3×3 k-mesh) on 16 vCPUs (AMD EPYC), summing to 5.0 min.", "r²SCAN+rVV10 single point, 2 runs (10 atoms): 6 s (63 k-points) and 8 s (189 k-points) on 4 vCPUs (AMD EPYC).", "Together these used 3.7 vCPU-hours.", "Its runs, timed or not, include those on the perfect crystal."]}}